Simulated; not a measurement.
{"formula": "CH6ClN2NaO2", "space_group": "Pmn2_1", "property": "spontaneous polarisation and its reversal", "method": {"name": "r²SCAN+rVV10, by the Berry phase along a path from a relaxed non-polar structure, at 0 K", "program": "The DFT code, with our own scripts for that structure, the path, the branch and the barrier", "known_error": "In our only test against measurement of a route that moves protons, the tilting of thiourea's molecules, the polarisation was 1.9 times the measured one, and in ice a route that passes them between molecules gave one opposite to the molecules' own dipoles."}, "notes": ["The polarisation by this route is the change from the reference, a non-polar structure halfway to the reversed crystal, on the one branch that the Berry phase follows over 8 points of a path from there to the crystal, which are interpolated and not relaxed. It is the charge that this route carries, and one that moves other atoms, or turns whole molecules, can give another size or the opposite sign.", "Protons move on this route. One that turns whole molecules or groups right over isn't tried, and may be far easier, with a polarisation of another size or the opposite sign.", "The reference was relaxed with its symmetry held, and is given with its own axes, origin and order of sites.", "The shifts of the crystal's sites run from the reference to the crystal, and are measured from the mean of the O atoms.", "The reference is the top of the path. Another route could be easier.", "The ideal field comes from the path's steepest slope of the energy against the polarisation, with the whole crystal turning over at once. Real crystals switch at far lower fields, by moving the walls between domains, if they don't break down first.", "Of six far references that were found, DFT was given only the nearest two.", "References were sought only in the crystal's primitive cell. An antipolar order that needs a larger cell wasn't tried, and could lie far lower, even below the crystal.", "The remaining notes are on the crystal's structure and ground state.", "The gap in r²SCAN+rVV10 is typically 20 to 30% too narrow, by our tests."], "caution": "Some of these results are doubtful; see the notes after them.", "values": {"spontaneous_polarisation_μC_per_cm2": null, "switching_barrier_upper_bound_meV_per_atom": 144, "polar_well_depth_upper_bound_meV_per_atom": 144, "ideal_switching_field_upper_bound_MV_per_cm": 277, "polarisation_by_this_route_μC_per_cm2": 14.6, "its_components_along_the_axes_μC_per_cm2": {"c": -14.6}, "quanta_between_branches_μC_per_cm2": {"c": 14.6}, "shifts_along_the_polarisation_Å": {"Na1": 1.11, "Na2": 1.08, "C": 0.05, "O1": 0.34, "O2": -0.51, "O3": 0.08, "N1": -0.12, "N2": 0.21, "H1": -1.12, "H2": 0.98, "H3": -0.25, "H4": 0.23, "H5": 0.01, "H6": -0.09, "Cl": -0.34}, "reference_band_gap_eV": 4.53, "reference_energy_above_the_crystal_meV_per_atom": 144, "reference_structure": {"space_group": "Pnnm", "cell": {"a": 3.834, "b": 7.461, "c": 19.042}, "sites": [["Na", "4g", 0.0003, 0.1975, 0], ["C", "4e", 0, 0, 0.166], ["O", "2c", 0, 0.5, 0], ["O", "2d", 0, 0.5, 0.5], ["O", "4e", 0, 0, 0.0994], ["N", "8h", 0.1365, 0.1367, 0.2023], ["H", "4f", 0, 0.5, 0.0507], ["H", "4f", 0, 0.5, 0.4494], ["H", "8h", 0.1657, 0.127, 0.255], ["H", "8h", 0.238, 0.2432, 0.1761], ["Cl", "4e", 0, 0, 0.368]]}}, "structure": {"cell": {"a": 17.257, "b": 6.354, "c": 5.073}, "sites": [["Na", "2a", 0, 0.0008, 0], ["Na", "2a", 0, 0.4766, 0.0057], ["C", "4b", 0.1622, 0.2544, 0.2087], ["O", "2a", 0, 0.2393, 0.6511], ["O", "2a", 0, 0.7425, 0.3192], ["O", "4b", 0.0895, 0.2376, 0.2026], ["N", "4b", 0.1976, 0.3844, 0.3794], ["N", "4b", 0.2073, 0.1453, 0.0409], ["H", "4b", 0.0441, 0.7446, 0.4397], ["H", "4b", 0.0433, 0.24, 0.5264], ["H", "4b", 0.1652, 0.4708, 0.5054], ["H", "4b", 0.1822, 0.0283, 0.9356], ["H", "4b", 0.2343, 0.8445, 0.5513], ["H", "4b", 0.2559, 0.3807, 0.4025], ["Cl", "4b", 0.1169, 0.733, 0.7868]], "relaxed_in": "r²SCAN+rVV10", "starting_structure": "a measured one from the Crystallography Open Database"}, "ground_state": {"method": "r²SCAN+rVV10", "program": "dft", "energy_above_hull_meV_per_atom": 20, "magnetic_order": "none"}, "notes_on_the_results": {"notes": ["The polarisation is given as this route's and not as the crystal's, since the route carries so little charge for its barrier that a field is unlikely to drive it.", "The path has a gap at every point that was calculated.", "The search went on to far references, which take a large shear, or a shift of over 1.2 Å for some atom or 0.56 Å as a root mean square, but any that DFT was given couldn't be relaxed, or changed too far as it relaxed."]}, "run_times": {"this_property": ["r²SCAN+rVV10 relaxation, 12 runs (52 atoms): from 15 s (18 k-points, 2 steps) to 1.7 min (70 k-points, 12 steps) on 16 vCPUs (Intel Xeon), summing to 8.7 min.", "r²SCAN+rVV10 single point with band energies, 2 runs (52 atoms, 18 k-points): 14 s (bands at 9 k-points) and 33 s (bands at 45 k-points) on 16 vCPUs (Intel Xeon).", "r²SCAN+rVV10 single point with Berry-phase polarisation, 8 runs (52 atoms, 56 k-points): 8 to 28 s each on 16 vCPUs, summing to 2.7 min.", "The learned potential PET-OMat, screening of polarisation-switching paths (52 atoms, 6 paths): 3.2 min on 4 vCPUs (AMD EPYC).", "Together these used 3.5 vCPU-hours."]}}